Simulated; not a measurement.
{"fragment": "SiF2N(CH3)2", "formula": "SiC2H6NF2", "face": "NbSi₂(10-12)", "about": "Part of a network of reactions for the thermal atomic layer deposition of NbSi2 on itself. The slab was cut from the crystal at rev-vdW-DF2's lattice (a = 4.810, c = 6.607 Å), and is 7.6 Å thick, with its lowest 52% of atoms held and Si outermost. In rev-vdW-DF2 it had the lowest surface energy, by only 1 to 3%, of 24 endings of 6 low-index faces that aren't polar, each in its smallest cell, at chemical potentials midway between those of the film's equilibria with its two neighbouring solids. In rev-vdW-DF2's tests of this slab with Cl, CO and an adatom, a finer k-mesh than the energies' moved an energy of adsorption by up to 0.006 eV (0.5%), a wider cell (where the site was the same) by 0.01 eV (1.0%), and more held layers by 0.03 eV (2.5%), where the percentages are of those energies' mean size.", "method": "Plane-wave PAW DFT. rev-vdW-DF2 made the structures and vibrations, from starts that learned potentials proposed, and r²SCAN+rVV10, optB88-vdW and RPBE are single points on those structures. optB88-vdW is close kin to rev-vdW-DF2, so their agreement shows little, and RPBE has no dispersion, so it binds large fragments too weakly. A star marks what is adsorbed. Each fragment is alone in its cell on a clean face, where a film that grows is crowded and rough. Energies are electronic, with no zero-point energy unless they say so. The slab is Nb27Si60, with its lowest 45 atoms held, in a cell of 1.53 nm² by 25 Å, with a dipole correction. Its k-mesh is 2×2 shifted for structures and 3×3 shifted for energies, which are extrapolated from a Gaussian smearing of 0.2 eV. Each energy had a search for lower electronic states. rev-vdW-DF2's also tested for a magnet, and the other methods have spin only where it found one. Free molecules and solids were relaxed in rev-vdW-DF2 too, in cells and meshes of their own, and each method has one cutoff for them and the slab. Atoms count as bonded within 1.22 times the sum of their covalent radii plus 0.1 Å, and hollows of different stacking aren't told apart. Wavenumbers are with the slab held still, so by the reduced mass the stretch of a bond to one of its atoms is too low, by up to about half where that atom is much the lighter.", "search": "The learned potential PET-MAD relaxed 112 starts, which were made by docking it at random sites. It then tried 96 changes to the lowest. Another learned potential relaxed 144 more starts. DFT relaxed 5 of the proposed structures.", "known_errors": ["Against 9 binding energies of H, O and small molecules on Ru, Rh and Ir, derived from measurements, the mean absolute error was 0.33 eV (29% of the mean size) in rev-vdW-DF2, 0.49 (43%) in r²SCAN+rVV10, 0.33 (29%) in optB88-vdW and 0.29 (25%) in RPBE. In rev-vdW-DF2, all of them were too strong. RPBE's error is mostly that of NH₃ and two alkanes, which it binds too weakly or not at all. In rev-vdW-DF2, 7 differences between them of over 0.2 eV (0.61 on average) were 25% off, and 100% had the right sign. So rev-vdW-DF2 missed our pass mark (0.2 eV and 25%, with differences under 50% off and 85% right in sign). Trends between faces are barely tested. No measured case had a halogen, a precursor or a large ligand, or was on Mo or a compound.", "A random 75 early fragments were searched again, about three times as hard and from another seed. In rev-vdW-DF2 that found a state over 0.1 eV lower (3% of a mean formation energy) in 6 of them, by at most 0.8 eV. The larger ones among them had had about 50 to 65 starts on PET-MAD, where later ones have 112."], "first_starts_that_became_something_else_on_PET-MAD": {"SiFN(CH3)2* + F*": 11}, "formation_energy_eV": {"reaction": "2 CH4(g) + NH3(g) + SiH4(g) + 2 HF(g) → SiF2N(CH3)2* + 5.5 H2(g)", "rev-vdW-DF2": -2.7, "r²SCAN+rVV10": -2.75, "optB88-vdW": -2.83, "RPBE": -0.9, "range": "1.93 eV, 84% of their mean size (0.13 eV without RPBE)", "signs": "agree"}, "in_rev-vdW-DF2": {"bonded": "N to 1 Si; Si to 1 Nb and 1 Si", "bonds_to_the_slab_Å": {"N5–Si(s)": [1.94], "Si10–Nb(s)": [2.6], "Si10–Si(s)": [2.65]}, "own_bonds_Å": {"C1–N5": 1.49, "N5–C6": 1.49, "N5–Si10": 1.92, "Si10–F11": 1.62, "Si10–F12": 1.62}, "bader_charge_e": -0.54, "bader_charges_e": {"C1": 0.28, "N5": -1.51, "C6": 0.29, "Si10": 1.93, "F11": -0.86, "F12": -0.87}, "work_function_eV": {"clean": 4.98, "with_it": 4.69}, "d_band_centre_of_the_bonded_atoms_when_clean_eV": 0.64, "largest_move_of_a_slab_atom_Å": 0.17, "poses_and_their_eV_above_it_on_the_structures_mesh": [["N to 1 Si; Si to 1 Nb and 1 Si", 0.0], ["N to 1 Si; Si to 1 Nb and 1 Si", 0.06], ["N to 1 Si; Si to 1 Nb and 1 Si", 0.25], ["N to 1 Si; Si to 1 Nb and 1 Si", 0.42]], "structure_Å": "C1 0.00 0.00 2.47; H2 -0.12 0.21 3.54; H3 0.32 -1.04 2.33; H4 -0.97 0.15 1.97; N5 1.02 0.92 1.90; C6 2.33 0.70 2.58; H7 3.08 1.39 2.18; H8 2.22 0.87 3.66; H9 2.66 -0.33 2.40; Si10 0.37 2.71 1.73; F11 -0.62 2.82 3.01; F12 1.70 3.48 2.26; Si(s) 1.02 0.84 -0.03; Nb(s) -0.51 2.87 -0.72"}, "run_times": ["a search for a fragment's poses with the learned potential PET-MAD (99 atoms): 712 s on 16 vCPUs (AMD EPYC).", "relaxations with a learned potential, and not DFT (99 atoms): 27 s on one shared H100.", "rev-vdW-DF2 relaxation of a slab, 6 runs (87 to 99 atoms): 33 to 775 s each on 16 vCPUs (AMD EPYC, Intel Xeon).", "rev-vdW-DF2 single point on a slab, with a search for lower electronic states, 3 runs (87 to 99 atoms): 16 to 1,415 s each on 16 vCPUs (AMD EPYC, Intel Xeon).", "r²SCAN+rVV10 single point on a slab, with a search for lower electronic states, 2 runs (87 to 99 atoms): 89 to 242 s each on 16 vCPUs (AMD EPYC, Intel Xeon).", "optB88-vdW single point on a slab, with a search for lower electronic states, 2 runs (87 to 99 atoms): 48 to 157 s each on 16 vCPUs (AMD EPYC, Intel Xeon).", "RPBE single point on a slab, with a search for lower electronic states, 2 runs (87 to 99 atoms): 24 to 133 s each on 16 vCPUs (AMD EPYC, Intel Xeon).", "rev-vdW-DF2 force constants of an adsorbate by finite differences in the DFT code, 2 runs (99 atoms): 555 to 649 s each on 16 vCPUs (AMD EPYC)."]}